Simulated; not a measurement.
{"formula": "Y2SiO5", "space_group": "Pnma", "property": "shifts of the vibrations at Γ with pressure", "method": {"name": "harmonic modes at Γ, from force constants by perturbation theory in r²SCAN, in cells with 2% less and more volume, with the shape and atoms relaxed", "program": "The DFT code, with our own scripts for the modes and their slopes", "known_error": "In our tests on 14 insulators without moments, half of 62 measured slopes, all under 10 cm⁻¹ per GPa, were met within 0.4, and nine in ten within 1.1."}, "notes": ["A Grüneisen parameter is −d ln ν/d ln V, and a slope is that times the frequency over the bulk modulus, both at zero pressure and 0 K.", "In our tests, two codes' Grüneisen parameters differed by up to 0.15 for lines above 170 cm⁻¹, and mostly by up to 0.4 for those from 90 to 150, and none under 90 was compared. For a line near 90 cm⁻¹ that pressure softens fast, they were −5.9 and −4.4.", "Polar modes are taken at their transverse frequencies.", "The remaining notes are on the crystal's structure and ground state.", "The gap in r²SCAN is typically 20 to 30% too narrow, by our tests."], "caution": "The crystal's structure or ground state is in some doubt; see the notes after the results.", "structure": {"cell": {"a": 10.12, "b": 3.651, "c": 10.704}, "sites": [["Y", "4c", 0.0999, 0.25, 0.214], ["Y", "4c", 0.1395, 0.25, 0.5527], ["Si", "4c", 0.1827, 0.25, 0.8719], ["O", "4c", 0.0249, 0.25, 0.8436], ["O", "4c", 0.2228, 0.25, 0.0247], ["O", "4c", 0.2662, 0.25, 0.7342], ["O", "4c", 0.2772, 0.25, 0.3744], ["O", "4c", 0.4902, 0.25, 0.1055]], "relaxed_in": "r²SCAN", "starting_structure": "a calculated one from the Alexandria database"}, "values": {"highest_mode_slope_cm-1_per_GPa": 4.4, "highest_mode_gruneisen_parameter": 0.71, "least_gruneisen_parameter_of_modes_from_50_cm-1": -2.0, "modes": [{"frequency_cm-1": 59, "symmetry": "B3g", "allowed_in": "Raman", "gruneisen_parameter": 86.2, "slope_cm-1_per_GPa": 31.6, "kinetic_energy_and_motion": "Si 80%; stretches Si–O"}, {"frequency_cm-1": 66, "symmetry": "Au", "allowed_in": "neither Raman nor infrared", "gruneisen_parameter": 63.9, "slope_cm-1_per_GPa": 26.2, "kinetic_energy_and_motion": "Si 88%; stretches Si–O"}, {"frequency_cm-1": 67, "symmetry": "B1g", "allowed_in": "Raman", "gruneisen_parameter": 51.0, "slope_cm-1_per_GPa": 21.5, "kinetic_energy_and_motion": "Si 89%; stretches Si–O"}, {"frequency_cm-1": 80, "symmetry": "B2u", "allowed_in": "infrared", "gruneisen_parameter": 49.9, "slope_cm-1_per_GPa": 24.9, "kinetic_energy_and_motion": "Si 85%; stretches Si–O"}, {"frequency_cm-1": 90, "symmetry": "B2g", "allowed_in": "Raman", "gruneisen_parameter": -2.0, "slope_cm-1_per_GPa": -1.1, "kinetic_energy_and_motion": "Y 69%, O 27%"}, {"frequency_cm-1": 102, "symmetry": "Ag", "allowed_in": "Raman", "gruneisen_parameter": 0.0, "slope_cm-1_per_GPa": 0.0, "kinetic_energy_and_motion": "Y 55%, O 29%, Si 16%"}, {"frequency_cm-1": 108, "symmetry": "Ag", "allowed_in": "Raman", "gruneisen_parameter": 0.5, "slope_cm-1_per_GPa": 0.3, "kinetic_energy_and_motion": "Y 69%, O 22%"}, {"frequency_cm-1": 119, "symmetry": "B1u", "allowed_in": "infrared", "gruneisen_parameter": 0.3, "slope_cm-1_per_GPa": 0.2, "kinetic_energy_and_motion": "Y 75%, O 21%"}, {"frequency_cm-1": 121, "symmetry": "Au", "allowed_in": "neither Raman nor infrared", "gruneisen_parameter": 1.7, "slope_cm-1_per_GPa": 1.3, "kinetic_energy_and_motion": "Y 82%, O 17%"}, {"frequency_cm-1": 124, "symmetry": "B3u", "allowed_in": "infrared", "gruneisen_parameter": 1.1, "slope_cm-1_per_GPa": 0.9, "kinetic_energy_and_motion": "Y 93%"}, {"frequency_cm-1": 133, "symmetry": "B3g", "allowed_in": "Raman", "gruneisen_parameter": 1.6, "slope_cm-1_per_GPa": 1.3, "kinetic_energy_and_motion": "Y 73%"}, {"frequency_cm-1": 135, "symmetry": "B1g", "allowed_in": "Raman", "gruneisen_parameter": 5.0, "slope_cm-1_per_GPa": 4.2, "kinetic_energy_and_motion": "Y 72%, O 22%"}, {"frequency_cm-1": 141, "symmetry": "Ag", "allowed_in": "Raman", "gruneisen_parameter": 0.8, "slope_cm-1_per_GPa": 0.7, "kinetic_energy_and_motion": "Y 82%"}, {"frequency_cm-1": 154, "symmetry": "B3u", "allowed_in": "infrared", "gruneisen_parameter": 0.4, "slope_cm-1_per_GPa": 0.4, "kinetic_energy_and_motion": "O 46%, Y 41%"}, {"frequency_cm-1": 156, "symmetry": "B1g", "allowed_in": "Raman", "gruneisen_parameter": 1.5, "slope_cm-1_per_GPa": 1.5, "kinetic_energy_and_motion": "Y 92%"}, {"frequency_cm-1": 158, "symmetry": "Au", "allowed_in": "neither Raman nor infrared", "gruneisen_parameter": 1.6, "slope_cm-1_per_GPa": 1.5, "kinetic_energy_and_motion": "Y 88%"}, {"frequency_cm-1": 158, "symmetry": "B2u", "allowed_in": "infrared", "gruneisen_parameter": 1.2, "slope_cm-1_per_GPa": 1.2, "kinetic_energy_and_motion": "Y 91%"}, {"frequency_cm-1": 159, "symmetry": "B1u", "allowed_in": "infrared", "gruneisen_parameter": 0.1, "slope_cm-1_per_GPa": 0.1, "kinetic_energy_and_motion": "Y 53%, O 38%"}, {"frequency_cm-1": 165, "symmetry": "B3g", "allowed_in": "Raman", "gruneisen_parameter": 1.6, "slope_cm-1_per_GPa": 1.6, "kinetic_energy_and_motion": "Y 91%"}, {"frequency_cm-1": 175, "symmetry": "B2g", "allowed_in": "Raman", "gruneisen_parameter": 1.22, "slope_cm-1_per_GPa": 1.3, "kinetic_energy_and_motion": "Y 77%, O 20%"}, {"frequency_cm-1": 182, "symmetry": "Ag", "allowed_in": "Raman", "gruneisen_parameter": 0.29, "slope_cm-1_per_GPa": 0.3, "kinetic_energy_and_motion": "O 52%, Y 40%"}, {"frequency_cm-1": 184, "symmetry": "B3u", "allowed_in": "infrared", "gruneisen_parameter": 0.8, "slope_cm-1_per_GPa": 0.9, "kinetic_energy_and_motion": "Y 69%, O 28%"}, {"frequency_cm-1": 193, "symmetry": "B2g", "allowed_in": "Raman", "gruneisen_parameter": 1.0, "slope_cm-1_per_GPa": 1.2, "kinetic_energy_and_motion": "Y 51%, O 40%"}, {"frequency_cm-1": 216, "symmetry": "B2g", "allowed_in": "Raman", "gruneisen_parameter": 1.48, "slope_cm-1_per_GPa": 2.0, "kinetic_energy_and_motion": "Y 74%, O 23%"}, {"frequency_cm-1": 219, "symmetry": "B1u", "allowed_in": "infrared", "gruneisen_parameter": 1.85, "slope_cm-1_per_GPa": 2.5, "kinetic_energy_and_motion": "Y 64%, O 29%"}, {"frequency_cm-1": 223, "symmetry": "B3u", "allowed_in": "infrared", "gruneisen_parameter": 1.16, "slope_cm-1_per_GPa": 1.6, "kinetic_energy_and_motion": "Y 53%, O 41%"}, {"frequency_cm-1": 227, "symmetry": "B1u", "allowed_in": "infrared", "gruneisen_parameter": 0.7, "slope_cm-1_per_GPa": 1.0, "kinetic_energy_and_motion": "Y 50%, O 46%"}, {"frequency_cm-1": 251, "symmetry": "Ag", "allowed_in": "Raman", "gruneisen_parameter": 1.21, "slope_cm-1_per_GPa": 1.9, "kinetic_energy_and_motion": "O 49%, Y 39%"}, {"frequency_cm-1": 252, "symmetry": "B2g", "allowed_in": "Raman", "gruneisen_parameter": 0.66, "slope_cm-1_per_GPa": 1.0, "kinetic_energy_and_motion": "Y 52%, O 42%"}, {"frequency_cm-1": 252, "symmetry": "B1u", "allowed_in": "infrared", "gruneisen_parameter": 1.11, "slope_cm-1_per_GPa": 1.8, "kinetic_energy_and_motion": "O 51%, Y 42%"}, {"frequency_cm-1": 260, "symmetry": "Ag", "allowed_in": "Raman", "gruneisen_parameter": 2.65, "slope_cm-1_per_GPa": 4.3, "kinetic_energy_and_motion": "O 74%, Y 25%"}, {"frequency_cm-1": 263, "symmetry": "B2g", "allowed_in": "Raman", "gruneisen_parameter": 0.84, "slope_cm-1_per_GPa": 1.4, "kinetic_energy_and_motion": "O 55%, Y 36%"}, {"frequency_cm-1": 272, "symmetry": "B3u", "allowed_in": "infrared", "gruneisen_parameter": 1.86, "slope_cm-1_per_GPa": 3.2, "kinetic_energy_and_motion": "O 60%, Y 27%"}, {"frequency_cm-1": 278, "symmetry": "Ag", "allowed_in": "Raman", "gruneisen_parameter": 1.54, "slope_cm-1_per_GPa": 2.7, "kinetic_energy_and_motion": "O 69%, Y 29%"}, {"frequency_cm-1": 283, "symmetry": "B2g", "allowed_in": "Raman", "gruneisen_parameter": 1.29, "slope_cm-1_per_GPa": 2.3, "kinetic_energy_and_motion": "O 74%, Si 19%"}, {"frequency_cm-1": 283, "symmetry": "B3g", "allowed_in": "Raman", "gruneisen_parameter": 2.81, "slope_cm-1_per_GPa": 5.0, "kinetic_energy_and_motion": "O 80%, Y 19%"}, {"frequency_cm-1": 285, "symmetry": "B1u", "allowed_in": "infrared", "gruneisen_parameter": 1.05, "slope_cm-1_per_GPa": 1.9, "kinetic_energy_and_motion": "O 70%, Y 19%"}, {"frequency_cm-1": 287, "symmetry": "Au", "allowed_in": "neither Raman nor infrared", "gruneisen_parameter": 2.86, "slope_cm-1_per_GPa": 5.1, "kinetic_energy_and_motion": "O 98%"}, {"frequency_cm-1": 289, "symmetry": "B2u", "allowed_in": "infrared", "gruneisen_parameter": 2.62, "slope_cm-1_per_GPa": 4.7, "kinetic_energy_and_motion": "O 69%, Y 28%"}, {"frequency_cm-1": 300, "symmetry": "B1g", "allowed_in": "Raman", "gruneisen_parameter": 2.8, "slope_cm-1_per_GPa": 5.2, "kinetic_energy_and_motion": "O 75%, Y 23%"}, {"frequency_cm-1": 301, "symmetry": "B3u", "allowed_in": "infrared", "gruneisen_parameter": 0.44, "slope_cm-1_per_GPa": 0.8, "kinetic_energy_and_motion": "O 72%, Y 18%"}, {"frequency_cm-1": 310, "symmetry": "B2u", "allowed_in": "infrared", "gruneisen_parameter": 2.05, "slope_cm-1_per_GPa": 4.0, "kinetic_energy_and_motion": "O 89%"}, {"frequency_cm-1": 312, "symmetry": "B3u", "allowed_in": "infrared", "gruneisen_parameter": 1.95, "slope_cm-1_per_GPa": 3.8, "kinetic_energy_and_motion": "O 84%"}, {"frequency_cm-1": 315, "symmetry": "Au", "allowed_in": "neither Raman nor infrared", "gruneisen_parameter": 2.08, "slope_cm-1_per_GPa": 4.1, "kinetic_energy_and_motion": "O 84%, Y 16%"}, {"frequency_cm-1": 322, "symmetry": "Ag", "allowed_in": "Raman", "gruneisen_parameter": 1.17, "slope_cm-1_per_GPa": 2.4, "kinetic_energy_and_motion": "Y 50%, O 42%"}, {"frequency_cm-1": 331, "symmetry": "B1u", "allowed_in": "infrared", "gruneisen_parameter": 1.64, "slope_cm-1_per_GPa": 3.4, "kinetic_energy_and_motion": "O 85%"}, {"frequency_cm-1": 356, "symmetry": "B2g", "allowed_in": "Raman", "gruneisen_parameter": 1.22, "slope_cm-1_per_GPa": 2.7, "kinetic_energy_and_motion": "O 68%, Si 19%"}, {"frequency_cm-1": 362, "symmetry": "B1g", "allowed_in": "Raman", "gruneisen_parameter": 1.5, "slope_cm-1_per_GPa": 3.4, "kinetic_energy_and_motion": "O 97%"}, {"frequency_cm-1": 367, "symmetry": "B3g", "allowed_in": "Raman", "gruneisen_parameter": 1.37, "slope_cm-1_per_GPa": 3.2, "kinetic_energy_and_motion": "O 98%"}, {"frequency_cm-1": 370, "symmetry": "B1u", "allowed_in": "infrared", "gruneisen_parameter": 1.39, "slope_cm-1_per_GPa": 3.2, "kinetic_energy_and_motion": "O 88%"}, {"frequency_cm-1": 400, "symmetry": "B3u", "allowed_in": "infrared", "gruneisen_parameter": 0.85, "slope_cm-1_per_GPa": 2.1, "kinetic_energy_and_motion": "O 95%"}, {"frequency_cm-1": 400, "symmetry": "Ag", "allowed_in": "Raman", "gruneisen_parameter": 1.14, "slope_cm-1_per_GPa": 2.9, "kinetic_energy_and_motion": "O 97%"}, {"frequency_cm-1": 409, "symmetry": "B2g", "allowed_in": "Raman", "gruneisen_parameter": 1.25, "slope_cm-1_per_GPa": 3.2, "kinetic_energy_and_motion": "O 91%"}, {"frequency_cm-1": 417, "symmetry": "B3g", "allowed_in": "Raman", "gruneisen_parameter": 1.8, "slope_cm-1_per_GPa": 4.7, "kinetic_energy_and_motion": "O 94%"}, {"frequency_cm-1": 420, "symmetry": "Au", "allowed_in": "neither Raman nor infrared", "gruneisen_parameter": 1.76, "slope_cm-1_per_GPa": 4.6, "kinetic_energy_and_motion": "O 93%"}, {"frequency_cm-1": 423, "symmetry": "B3u", "allowed_in": "infrared", "gruneisen_parameter": 0.86, "slope_cm-1_per_GPa": 2.3, "kinetic_energy_and_motion": "O 76%, Si 16%"}, {"frequency_cm-1": 424, "symmetry": "B2u", "allowed_in": "infrared", "gruneisen_parameter": 1.73, "slope_cm-1_per_GPa": 4.6, "kinetic_energy_and_motion": "O 97%"}, {"frequency_cm-1": 425, "symmetry": "Ag", "allowed_in": "Raman", "gruneisen_parameter": 0.84, "slope_cm-1_per_GPa": 2.2, "kinetic_energy_and_motion": "O 99%"}, {"frequency_cm-1": 426, "symmetry": "B2g", "allowed_in": "Raman", "gruneisen_parameter": 0.93, "slope_cm-1_per_GPa": 2.5, "kinetic_energy_and_motion": "O 89%"}, {"frequency_cm-1": 429, "symmetry": "B1g", "allowed_in": "Raman", "gruneisen_parameter": 1.65, "slope_cm-1_per_GPa": 4.4, "kinetic_energy_and_motion": "O 97%"}, {"frequency_cm-1": 466, "symmetry": "B1u", "allowed_in": "infrared", "gruneisen_parameter": 1.12, "slope_cm-1_per_GPa": 3.3, "kinetic_energy_and_motion": "O 86%"}, {"frequency_cm-1": 475, "symmetry": "B3u", "allowed_in": "infrared", "gruneisen_parameter": 1.18, "slope_cm-1_per_GPa": 3.5, "kinetic_energy_and_motion": "O 86%"}, {"frequency_cm-1": 515, "symmetry": "Au", "allowed_in": "neither Raman nor infrared", "gruneisen_parameter": 0.92, "slope_cm-1_per_GPa": 3.0, "kinetic_energy_and_motion": "O 98%"}, {"frequency_cm-1": 516, "symmetry": "B1g", "allowed_in": "Raman", "gruneisen_parameter": 0.92, "slope_cm-1_per_GPa": 3.0, "kinetic_energy_and_motion": "O 98%"}, {"frequency_cm-1": 522, "symmetry": "B2g", "allowed_in": "Raman", "gruneisen_parameter": 1.06, "slope_cm-1_per_GPa": 3.5, "kinetic_energy_and_motion": "O 89%"}, {"frequency_cm-1": 527, "symmetry": "B3g", "allowed_in": "Raman", "gruneisen_parameter": 0.95, "slope_cm-1_per_GPa": 3.1, "kinetic_energy_and_motion": "O 99%"}, {"frequency_cm-1": 527, "symmetry": "B2u", "allowed_in": "infrared", "gruneisen_parameter": 0.95, "slope_cm-1_per_GPa": 3.1, "kinetic_energy_and_motion": "O 99%"}, {"frequency_cm-1": 529, "symmetry": "B1u", "allowed_in": "infrared", "gruneisen_parameter": 0.8, "slope_cm-1_per_GPa": 2.7, "kinetic_energy_and_motion": "O 86%"}, {"frequency_cm-1": 537, "symmetry": "Ag", "allowed_in": "Raman", "gruneisen_parameter": 0.99, "slope_cm-1_per_GPa": 3.3, "kinetic_energy_and_motion": "O 88%"}, {"frequency_cm-1": 557, "symmetry": "B1u", "allowed_in": "infrared", "gruneisen_parameter": 0.6, "slope_cm-1_per_GPa": 2.1, "kinetic_energy_and_motion": "O 80%, Si 19%"}, {"frequency_cm-1": 567, "symmetry": "B1u", "allowed_in": "infrared", "gruneisen_parameter": 0.57, "slope_cm-1_per_GPa": 2.0, "kinetic_energy_and_motion": "O 77%, Si 20%"}, {"frequency_cm-1": 568, "symmetry": "Ag", "allowed_in": "Raman", "gruneisen_parameter": 0.72, "slope_cm-1_per_GPa": 2.6, "kinetic_energy_and_motion": "O 82%"}, {"frequency_cm-1": 570, "symmetry": "Ag", "allowed_in": "Raman", "gruneisen_parameter": 0.5, "slope_cm-1_per_GPa": 1.8, "kinetic_energy_and_motion": "O 77%, Si 22%"}, {"frequency_cm-1": 579, "symmetry": "B2g", "allowed_in": "Raman", "gruneisen_parameter": 0.68, "slope_cm-1_per_GPa": 2.5, "kinetic_energy_and_motion": "O 86%"}, {"frequency_cm-1": 580, "symmetry": "B3u", "allowed_in": "infrared", "gruneisen_parameter": 0.6, "slope_cm-1_per_GPa": 2.2, "kinetic_energy_and_motion": "O 83%"}, {"frequency_cm-1": 591, "symmetry": "B3u", "allowed_in": "infrared", "gruneisen_parameter": 0.81, "slope_cm-1_per_GPa": 3.0, "kinetic_energy_and_motion": "O 87%"}, {"frequency_cm-1": 603, "symmetry": "B2g", "allowed_in": "Raman", "gruneisen_parameter": 0.88, "slope_cm-1_per_GPa": 3.3, "kinetic_energy_and_motion": "O 89%"}, {"frequency_cm-1": 688, "symmetry": "B2u", "allowed_in": "infrared", "gruneisen_parameter": 1.06, "slope_cm-1_per_GPa": 4.5, "kinetic_energy_and_motion": "O 99%; stretches Si–O"}, {"frequency_cm-1": 690, "symmetry": "B1g", "allowed_in": "Raman", "gruneisen_parameter": 1.06, "slope_cm-1_per_GPa": 4.6, "kinetic_energy_and_motion": "O 99%; stretches Si–O"}, {"frequency_cm-1": 690, "symmetry": "B3g", "allowed_in": "Raman", "gruneisen_parameter": 1.06, "slope_cm-1_per_GPa": 4.6, "kinetic_energy_and_motion": "O 99%; stretches Si–O"}, {"frequency_cm-1": 691, "symmetry": "Au", "allowed_in": "neither Raman nor infrared", "gruneisen_parameter": 1.06, "slope_cm-1_per_GPa": 4.6, "kinetic_energy_and_motion": "O 99%; stretches Si–O"}, {"frequency_cm-1": 738, "symmetry": "B3u", "allowed_in": "infrared", "gruneisen_parameter": 0.96, "slope_cm-1_per_GPa": 4.4, "kinetic_energy_and_motion": "O 86%; stretches Si–O"}, {"frequency_cm-1": 755, "symmetry": "B2g", "allowed_in": "Raman", "gruneisen_parameter": 0.89, "slope_cm-1_per_GPa": 4.2, "kinetic_energy_and_motion": "O 92%; stretches Si–O"}, {"frequency_cm-1": 757, "symmetry": "Ag", "allowed_in": "Raman", "gruneisen_parameter": 0.99, "slope_cm-1_per_GPa": 4.7, "kinetic_energy_and_motion": "O 86%; stretches Si–O"}, {"frequency_cm-1": 758, "symmetry": "B1u", "allowed_in": "infrared", "gruneisen_parameter": 0.95, "slope_cm-1_per_GPa": 4.5, "kinetic_energy_and_motion": "O 95%; stretches Si–O"}, {"frequency_cm-1": 789, "symmetry": "Ag", "allowed_in": "Raman", "gruneisen_parameter": 1.06, "slope_cm-1_per_GPa": 5.2, "kinetic_energy_and_motion": "O 58%, Si 42%; stretches Si–O"}, {"frequency_cm-1": 793, "symmetry": "B1u", "allowed_in": "infrared", "gruneisen_parameter": 1.06, "slope_cm-1_per_GPa": 5.3, "kinetic_energy_and_motion": "O 57%, Si 43%; stretches Si–O"}, {"frequency_cm-1": 856, "symmetry": "B3u", "allowed_in": "infrared", "gruneisen_parameter": 0.93, "slope_cm-1_per_GPa": 5.0, "kinetic_energy_and_motion": "O 62%, Si 37%; stretches Si–O"}, {"frequency_cm-1": 877, "symmetry": "B2g", "allowed_in": "Raman", "gruneisen_parameter": 0.89, "slope_cm-1_per_GPa": 4.9, "kinetic_energy_and_motion": "O 54%, Si 45%; stretches Si–O"}, {"frequency_cm-1": 930, "symmetry": "Ag", "allowed_in": "Raman", "gruneisen_parameter": 0.73, "slope_cm-1_per_GPa": 4.2, "kinetic_energy_and_motion": "O 62%, Si 38%; stretches Si–O"}, {"frequency_cm-1": 962, "symmetry": "B3u", "allowed_in": "infrared", "gruneisen_parameter": 0.75, "slope_cm-1_per_GPa": 4.5, "kinetic_energy_and_motion": "O 60%, Si 40%; stretches Si–O"}, {"frequency_cm-1": 969, "symmetry": "B2g", "allowed_in": "Raman", "gruneisen_parameter": 0.7, "slope_cm-1_per_GPa": 4.2, "kinetic_energy_and_motion": "O 61%, Si 39%; stretches Si–O"}, {"frequency_cm-1": 992, "symmetry": "B1u", "allowed_in": "infrared", "gruneisen_parameter": 0.71, "slope_cm-1_per_GPa": 4.4, "kinetic_energy_and_motion": "O 62%, Si 38%; stretches Si–O"}], "bulk_modulus_GPa": 160, "percent_change_of_axes_for_1_percent_of_volume": {"a": 0.38, "b": 0.27, "c": 0.35}}, "measured": ["Measured on Y2SiO5 (X2, C2/c): bulk modulus 108 GPa (ceramic).", "Measured on Y2SiO5 (C2/c): bulk modulus 108 GPa (polycrystal, impulse excitation)."], "ground_state": {"method": "r²SCAN", "program": "dft", "energy_above_hull_meV_per_atom": 80, "magnetic_order": "none"}, "notes_on_the_results": {"notes": ["The lines at 59, 66, 67 and 80 cm⁻¹ would turn imaginary within the range of volume, so their slopes hold only close to the relaxed crystal.", "A separate calculation of its harmonic spectrum, by frozen waves, found no imaginary mode at its own wavevectors.", "The remaining notes are on the crystal's structure and ground state.", "The crystal lies 80 meV per atom above another structure of this formula, a measured one (COD 1542007) in space group C2/c."]}, "run_times": {"this_property": ["r²SCAN relaxation in a fixed cell, 6 runs (32 atoms, 96 k-points): from 19 s (2 steps) to 38 s (6 steps) on 16 vCPUs (AMD EPYC), summing to 2.6 min.", "r²SCAN DFPT Γ-point phonons with their ground state, 3 runs (32 atoms, 32 k-points): 61 to 72 s each on 16 vCPUs (AMD EPYC), summing to 3.3 min.", "Together these used 95 vCPU-minutes."]}}